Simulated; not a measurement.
{"formula": "CrSi4P4", "space_group": "P1", "property": "orbital make-up of the electronic states", "method": {"name": "r²SCAN, with Löwdin's projections of the states", "program": "our DFT code", "known_error": "In our tests on 61 crystals, our DFT code and VASP agreed within 0.05 eV on a centre and 1 point on a share nine times in ten, but another choice of orbitals often changes a share by 10 to 60% of itself, and typically moves a centre by 0.1 eV, or by 0.3 for an early metal's d and 0.7 for a metal's p."}, "notes": ["Our DFT code projects the states on free atoms' orbitals, made orthogonal by Löwdin's method, and our own script averages over energy, so counts and shares are approximate.", "A shell's centre is the mean energy of the middle 80% of its filled states, over all its element's atoms, and its marks are the means around their 10% and 90% points. Its count includes its share of the bonds, so a formally empty shell has one too.", "Energies are from the Fermi level, and states are counted down to −17 eV. A shell may have gaps between its marks, so its centre is a mean and needn't be a level. Weight in a distant band can pull a mark far out, and the centre too.", "Densities of states are of both spins, and are converged to about 5%, except beside narrow peaks and in dips. Those at the Fermi level are averaged over about 0.1 eV, so beside a steep edge they take in its tail.", "The rest of the states lies in shells that aren't named, such as most elements' outer s, or in no orbital, as between the atoms. Most metals' empty p shells aren't projected on, so their neighbours' counts and shares take in part of that weight.", "The remaining notes are on the crystal's structure and ground state.", "r²SCAN puts the magnetic metals Cr, Fe and Co too low in energy beside many of their compounds, so one that has been made can seem unstable, most of all where that element is among its competing phases.", "r²SCAN can give a metal moments that are too large, or that the real one lacks, and can choose the wrong order."], "values": {"filled_shells": {"Cr 3d": {"electrons_per_atom": 5.2, "centre_eV": -2.52, "lower_mark_eV": -5.0, "upper_mark_eV": -1.2}, "Si 3p": {"electrons_per_atom": 2.5, "centre_eV": null, "lower_mark_eV": null, "upper_mark_eV": -2.0}, "P 3p": {"electrons_per_atom": 3.6, "centre_eV": -4.94, "lower_mark_eV": -9.0, "upper_mark_eV": -2.3}}, "states_at_the_fermi_level_per_eV_per_atom": 0.21, "mean_states_per_eV_per_atom_in_ranges_from_the_fermi_level": {"−1.5 to 0 eV": 0.092, "−0.3 to 0 eV": 0.16, "0 to 0.3 eV": 0.24, "0 to 1.5 eV": 0.38}, "shares_at_the_fermi_level_percent": {"Cr 3d": 48, "Si 3p": 23, "P 3p": 13, "the rest": 16}, "states_at_the_fermi_level_per_eV_per_atom_of_its_element": {"Cr 3d": 0.91, "Si 3p": 0.11, "P 3p": 0.064}}, "structure": {"cell": {"a": 4.979, "b": 5.683, "c": 6.216, "alpha": 85.81, "beta": 68.34, "gamma": 70.72}, "sites": [["Cr", "1a", 0, 0, 0], ["Si", "1a", 0.2335, 0.3336, 0.4299], ["Si", "1a", 0.3561, 0.5819, 0.8767], ["Si", "1a", 0.6684, 0.7612, 0.2238], ["Si", "1a", 0.8401, 0.9582, 0.6859], ["P", "1a", 0.159, 0.0053, 0.3179], ["P", "1a", 0.3406, 0.2183, 0.7534], ["P", "1a", 0.6152, 0.4017, 0.121], ["P", "1a", 0.7629, 0.6302, 0.5607]], "relaxed_in": "r²SCAN", "starting_structure": "a calculated one from the Alexandria database"}, "ground_state": {"method": "r²SCAN", "program": "our DFT code", "energy_above_hull_meV_per_atom": 36, "magnetic_order": "ferromagnetic"}, "notes_on_the_results": {"notes": ["Part of Si 3p lies far down, among the s bands, which pull its lower mark down to −12.3 eV, and can pull its centre too, which comes out at −5.32 eV, so neither is given as a value.", "Within 1.5 eV of the Fermi level the density of states, per eV and atom and averaged over about 0.1 eV, is highest (0.60) at the upper end of that range. Within 1.5 eV of the Fermi level it is lowest (0.025) at −1.20 eV."]}, "run_times": {"this_property": ["Our DFT code, r²SCAN single point with density of states (9 atoms, 336 k-points, 2,160-point k-mesh for the density of states, spin-polarised): 2.1 min on 16 vCPUs (AMD EPYC)."]}}